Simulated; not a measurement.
{"formula": "Cs4BaPu3O12", "space_group": "R-3", "property": "electric field gradients and quadrupole couplings", "method": {"name": "r²SCAN+U (U = 1 eV on Pu)", "program": "dft", "known_error": "In our tests on 74 crystals, none a known magnet or with a U, 83 quadrupole couplings lay typically 10% from the measured ones, but small ones can be far off, and in four salts with nearly degenerate d orbitals Fe's Mössbauer splittings were mostly 1.6 to 3 times too large."}, "notes": ["The gradients are for atoms at rest. Vzz is the tensor's principal value of largest size. A coupling is the size of eQVzz/h, for the isotope's tabulated quadrupole moment Q (Stone, IAEA, INDC(NDS)-0833, 2021). A site's number counts its element's sites in the structure's order.", "Spin–orbit coupling is left out, which can move the gradients at and beside Pu. In our tests it moved some heavy elements' by next to nothing, and Bi's in Bi₂Se₃ by over half.", "The gradients are those of the magnetic state, whose order, uneven filling of the orbitals or slight distortion can give a site a gradient or an asymmetry that the structure's symmetry forbids. Where it makes a site's atoms differ, the largest is given. An NQR line leaves out the hyperfine field of that order, which would split it.", "The remaining notes are on the crystal's structure and ground state.", "The crystal's structure is within 0.1 Å of space group Im-3.", "With spin–orbit coupling a gap in r²SCAN+U is usually too narrow, so it needn't be nearer the real one than the gap without.", "r²SCAN+U can choose the wrong magnetic order, or give one to a crystal that really has none."], "caution": "Some of these results are doubtful; see the notes after them.", "values": {"sites": {"Cs1": {"Vzz_1e21_V_per_m2": 9.55, "asymmetry": 0.0, "isotope": "133Cs", "quadrupole_coupling_size_MHz": 0.792, "highest_NQR_line_MHz": 0.17}, "Cs2": {"Vzz_1e21_V_per_m2": 10.7, "asymmetry": 0.02, "isotope": "133Cs", "quadrupole_coupling_size_MHz": 0.884, "highest_NQR_line_MHz": 0.189}, "Ba": {"Vzz_1e21_V_per_m2": -0.94, "asymmetry": 0.08, "isotope": "137Ba", "quadrupole_coupling_size_MHz": 5.36, "highest_NQR_line_MHz": 2.68}, "Pu": {"Vzz_1e21_V_per_m2": null}, "O1": {"Vzz_1e21_V_per_m2": 5.96, "asymmetry": 0.87, "Vzz_axis": "towards a neighbouring Pu", "isotope": "17O", "quadrupole_coupling_size_MHz": 3.69, "highest_NQR_line_MHz": 0.997}, "O2": {"Vzz_1e21_V_per_m2": 5.04, "asymmetry": 0.79, "Vzz_axis": "towards a neighbouring Pu", "isotope": "17O", "quadrupole_coupling_size_MHz": 3.12, "highest_NQR_line_MHz": 0.854}}}, "structure": {"cell": {"a": 12.754, "c": 7.793}, "sites": [["Cs", "3a", 0, 0, 0], ["Cs", "9e", 0.5, 0, 0], ["Ba", "3b", 0, 0, 0.5], ["Pu", "9d", 0.5, 0, 0.5], ["O", "18f", 0.0159, 0.2581, 0.9845], ["O", "18f", 0.0941, 0.1919, 0.6948]], "relaxed_in": "r²SCAN+U (U = 1 eV on Pu)", "starting_structure": "a calculated one from the Alexandria database"}, "ground_state": {"method": "r²SCAN+U", "program": "dft", "energy_above_hull_meV_per_atom": 45, "magnetic_order": "antiferromagnetic"}, "notes_on_the_results": {"notes": ["In 10²¹ V/m², Vzz comes out as −49.8 (asymmetry 0.16) at Pu. That isn't given as a value, since the f shell may be partly filled, and this calculation can't be relied on for which of its orbitals are filled.", "By Löwdin's projections, O1's p orbital along the axis of Vzz holds 1.46 electrons, and the two across it 1.63 each on average; O2's p orbital along the axis of Vzz holds 1.45 electrons, and the two across it 1.60 each on average. These counts move charge from anions to cations, so they compare only between sites with like neighbours, and to about 0.03 electron. In our tests an imbalance of under 0.2 electron followed the gradient poorly.", "Where the asymmetry is near 1, Vzz's sign and axis say little.", "The remaining notes are on the crystal's structure and ground state.", "The crystal's relaxation began in space group Im-3m with 20 atoms in the primitive cell, and didn't keep that symmetry.", "The ground state's moments on plutonium are the spins alone, without the orbital moments that spin–orbit coupling brings. The real moments on plutonium, and their order, may be quite different, or they may vanish.", "The electrons with a U may settle in several states, and this is the lowest that a search found in this cell. An order of f orbitals can distort a crystal far more here than it really does.", "The ground state's band edges weren't searched for again with spin–orbit coupling, so its gap with that may be too wide."]}, "run_times": {"this_property": ["r²SCAN+U single point with electric field gradients (40 atoms, 64 k-points, spin-polarised): 7.5 min on 16 vCPUs (Intel Xeon).", "r²SCAN+U single point (40 atoms, 64 k-points, spin-polarised): 11 min on 16 vCPUs (Intel Xeon).", "Together these used 5.0 vCPU-hours."]}}